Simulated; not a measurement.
{"material": "amorphous Fe₅₉B₃₂Hf₉", "nominal_atomic_percent": {"B": 32.0, "Fe": 59.0, "Hf": 9.0}, "how_its_cells_were_made": "The learned potential PET-OMat-S 1.0 cooled 4 melts of about 100 atoms (starting temperature 3300 to 4200 K) at 92 to 120 K/ps, with its pressure corrected to DFT's, to 45% of their starting temperature, and then to 300 K in a few ps. VASP, in r²SCAN at one k-point, with collinear spin from a ferromagnetic start, then relaxed each glass's atoms and volume at 0 K. So fast a quench leaves more disorder than a real glass has, and the composition may really crystallise or unmix.", "cell": "Number 2 of 4. One cell's values scatter about the glass's.", "atoms_in_the_cell": {"B": 32, "Fe": 59, "Hf": 9}, "structure": {"method": "A learned potential's quench, relaxed in r²SCAN by VASP.", "cubic_cell_side_angstrom": 10.179, "positions_angstrom": {"B": [[7.62, 7.71, 1.2], [7.87, 1.64, 7.0], [3.67, 6.76, 9.12], [9.21, 0.2, 3.38], [2.95, 7.19, 5.54], [4.65, 6.6, 6.19], [5.75, 8.78, 7.61], [6.03, 3.45, 9.89], [2.69, 9.61, 8.32], [5.07, 9.3, 3.0], [8.7, 0.05, 6.96], [7.44, 8.27, 4.8], [7.92, 4.7, 5.86], [3.16, 4.03, 5.72], [9.67, 5.26, 6.37], [4.01, 6.32, 2.46], [1.69, 0.96, 1.23], [0.18, 6.04, 3.53], [5.11, 1.67, 5.81], [3.9, 3.25, 2.44], [2.82, 3.56, 9.75], [6.04, 1.43, 4.34], [4.74, 4.81, 2.9], [6.1, 1.72, 7.23], [4.76, 0.65, 0.49], [2.41, 9.61, 3.64], [8.09, 4.09, 2.09], [9.17, 2.77, 1.84], [0.29, 7.17, 2.24], [9.12, 3.72, 9.19], [6.39, 1.53, 1.06], [0.96, 4.89, 7.27]], "Fe": [[4.53, 9.05, 9.42], [3.66, 8.01, 7.38], [7.89, 5.92, 7.54], [4.73, 4.88, 9.26], [9.37, 8.97, 8.49], [0.27, 1.7, 2.76], [7.7, 8.19, 6.85], [2.76, 1.44, 2.97], [7.02, 9.89, 3.51], [5.6, 6.73, 8.05], [0.79, 9.46, 2.24], [6.01, 3.73, 1.79], [5.88, 1.51, 9.27], [7.09, 10.14, 8.3], [7.03, 2.81, 5.56], [8.95, 1.56, 8.7], [3.51, 4.98, 1.04], [9.32, 3.36, 7.04], [4.22, 0.23, 4.51], [7.88, 2.82, 0.37], [1.17, 7.87, 4.12], [5.11, 1.32, 2.53], [9.65, 7.6, 0.35], [9.04, 1.41, 5.17], [2.06, 5.36, 9.16], [2.13, 3.47, 3.96], [5.27, 8.4, 5.47], [7.6, 2.07, 3.05], [6.07, 9.38, 1.19], [4.32, 2.63, 0.54], [7.21, 8.06, 9.38], [0.19, 2.02, 0.28], [5.49, 4.6, 6.44], [1.0, 0.53, 4.58], [3.58, 7.98, 3.54], [2.87, 1.2, 9.55], [3.09, 5.61, 7.08], [4.35, 0.25, 7.25], [3.44, 9.78, 1.68], [3.97, 5.64, 4.58], [6.73, 0.12, 5.87], [2.08, 5.62, 2.88], [2.85, 1.89, 5.64], [2.01, 3.09, 1.39], [8.78, 8.36, 2.93], [1.39, 5.39, 5.24], [1.74, 7.83, 8.86], [4.7, 3.13, 4.34], [9.37, 9.19, 5.23], [6.84, 4.58, 3.93], [6.61, 6.42, 5.55], [0.97, 9.85, 9.9], [8.89, 6.59, 4.91], [8.49, 6.09, 2.45], [5.14, 7.05, 0.57], [9.88, 5.7, 8.74], [1.04, 3.24, 8.64], [2.5, 9.25, 5.79], [7.05, 3.53, 8.09]], "Hf": [[9.54, 3.88, 4.13], [0.15, 4.83, 1.07], [0.91, 0.73, 7.29], [7.43, 5.48, 0.03], [6.17, 7.08, 3.06], [8.48, 0.09, 0.88], [2.37, 7.46, 1.04], [0.6, 7.37, 6.76], [4.0, 2.91, 7.75]]}}, "density": {"method": "The volume that VASP's r²SCAN gave after the learned potential's quench.", "known_error": "Against 31 measured amorphous metals it was 3% high on average, and its root-mean-square error in a change was 9%.", "g_per_cm3": 8.26}}